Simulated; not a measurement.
{"formula": "BaRh2B2", "space_group": "I4/mmm", "property": "thermal expansion", "method": {"name": "the quasi-harmonic approximation to first order (Grüneisen's relation), by finite displacements in r²SCAN", "program": "The DFT code for the forces and stresses, with our own scripts for the phonons and their sums", "known_error": "In our test of r²SCAN on 24 metals, mostly elements, the mean coefficient near 300 K was typically 10% from the measured one, and nine in ten were within 27%, while along an axis r²SCAN and PBEsol differed by up to 7 × 10⁻⁶/K in seven metals, and by 17 in a layered one."}, "notes": ["The phonons are frozen waves at 9 special wavevectors, in supercells of up to 20 atoms, with the crystal pulled and pushed by up to 0.8%.", "The modes and the stiffness are kept as at 0 K, so above 300 K a real crystal's coefficient usually rises further than these do.", "The full quasi-harmonic approximation, which lets the crystal soften as it swells and here, as a simplification, takes each frequency as a straight line in the strain, is no surer than the first order.", "The middle third of the modes may mix unlike ones, so its mean frequency may be that of none of them.", "In our test, a finer set of wavevectors typically moved the Grüneisen parameter of a group of modes by under 0.1, but by up to 0.4, and its mean frequency by up to 6%.", "The listed modes are at the volume of 0 K, and their Grüneisen parameters are for pressure from all sides. A single mode's is less sure than a group's, above all at a low frequency.", "In a metal the axes are much less sure than their mean.", "Left out are defects, melting and other changes of phase, and any anharmonicity beyond the modes' shift with strain.", "A mean coefficient is over the directions, and at one temperature unless a range is named. The bulk moduli are Reuss's bound. Those at 0 and 300 K are the static lattice's at those temperatures' volumes, so they have only the softening that comes from swelling. The modes are grouped by frequency, and their Grüneisen parameters are weighted by heat capacity. Those, the thermal pressures and any compliances are at the volume of 0 K with zero-point motion, and the mean coefficient is the thermal pressure over three times the modulus there.", "Wavevectors q are in the reciprocal axes of the conventional cell."], "caution": "Some of these results are doubtful; see the notes after them.", "values": {"mean_linear_expansion_at_300_K_1e-6_per_K": 8.8, "expansion_by_axis_at_300_K_1e-6_per_K": {"a": 5.9, "b": 5.9, "c": 14.7}, "thermal_pressure_by_axis_at_300_K_MPa_per_K": {"a": 2.5, "b": 2.5, "c": 2.3}, "compliances_at_0_K_per_TPa": {"S11 + S12": 3.21, "S13": -0.94, "S33": 8.54}, "mean_linear_expansion_by_temperature_1e-6_per_K": {"100 K": 5.7, "200 K": 7.8, "300 K": 8.8, "400 K": 9.3, "500 K": 9.5, "700 K": 9.8, "1000 K": 10.0, "1300 K": null}, "mean_linear_expansion_from_300_to_1000_K_1e-6_per_K": 9.7, "fully_quasi_harmonic_expansion_at_300_K_1e-6_per_K": 9.2, "mean_gruneisen_parameter_at_300_K": 1.2, "mean_frequency_by_third_of_the_modes_cm-1": {"lowest": 92, "middle": 239, "highest": 522}, "gruneisen_parameter_by_third_of_the_modes": {"lowest": 1.8, "middle": 0.9, "highest": 0.8}, "part_of_mean_expansion_by_third_of_the_modes_1e-6_per_K": {"lowest": 5.0, "middle": 2.3, "highest": 1.4}, "thermal_pressure_at_300_K_MPa_per_K": 2.4, "zero_point_swelling_percent_of_volume": 0.48, "volume_at_300_K_Å3_per_atom": 17.67, "density_at_300_K_g_per_cm3": 6.86, "static_bulk_modulus_GPa": 91, "bulk_modulus_at_0_K_GPa": 89, "bulk_modulus_at_300_K_GPa": 87, "heat_capacity_at_constant_pressure_at_300_K_J_per_K_mol_atoms": 21.0, "specific_heat_at_300_K_J_per_g_K": 0.288, "electrons_part_of_heat_capacity_J_per_K_mol_atoms": 0.2, "calculated_wavevectors": [{"at": "q = (0, 0, 1/2)", "percent_of_zone": 6.2, "modes_as_cm-1_and_gruneisen_parameter": [[28, 2.7], [28, 2.7], [58, 2.0], [72, 2.6], [72, 2.6], [119, 2.9], [157, 0.8], [263, 0.76], [263, 0.76], [422, 1.01], [479, 1.11], [479, 1.11], [494, 0.89], [528, 0.86], [528, 0.86]]}, {"at": "q = (1/4, 0, 1/4)", "percent_of_zone": 12.5, "modes_as_cm-1_and_gruneisen_parameter": [[51, 1.6], [54, 2.5], [81, 1.8], [118, 1.1], [118, 2.7], [129, 0.6], [158, 1.0], [243, 0.77], [261, 0.79], [403, 1.04], [420, 0.89], [486, 1.06], [522, 0.89], [555, 0.69], [578, 0.61]]}, {"at": "q = (1/4, 0, 3/4)", "percent_of_zone": 12.5, "modes_as_cm-1_and_gruneisen_parameter": [[57, 2.8], [68, 0.6], [92, 2.4], [110, 2.4], [117, 1.0], [130, 0.9], [158, 1.0], [243, 0.77], [262, 0.81], [394, 1.18], [433, 0.75], [487, 1.08], [521, 0.88], [555, 0.69], [580, 0.66]]}, {"at": "q = (1/2, 0, 0)", "percent_of_zone": 12.5, "modes_as_cm-1_and_gruneisen_parameter": [[54, 3.1], [86, -0.1], [91, 2.6], [113, 1.6], [114, 1.8], [192, 0.77], [192, 0.78], [228, 0.85], [230, 0.86], [388, 1.1], [395, 0.89], [502, 0.98], [504, 0.97], [593, 0.54], [596, 0.57]]}, {"at": "q = (1/4, 1/4, 1/2)", "percent_of_zone": 12.5, "modes_as_cm-1_and_gruneisen_parameter": [[67, 1.3], [82, 1.4], [86, 2.5], [111, 0.8], [116, 2.3], [150, 0.8], [186, 0.9], [231, 0.91], [255, 0.72], [373, 1.25], [412, 0.83], [496, 0.95], [527, 0.83], [571, 0.62], [607, 0.52]]}, {"at": "q = (1/4, 1/4, 0)", "percent_of_zone": 6.2, "modes_as_cm-1_and_gruneisen_parameter": [[65, 2.0], [77, 2.2], [80, 1.3], [111, 0.8], [120, 2.5], [151, 0.9], [189, 0.84], [231, 0.9], [254, 0.71], [380, 1.1], [406, 0.98], [497, 0.95], [528, 0.83], [572, 0.63], [607, 0.52]]}, {"at": "q = (1/4, 1/4, 1)", "percent_of_zone": 6.2, "modes_as_cm-1_and_gruneisen_parameter": [[71, 0.7], [83, 1.4], [95, 2.9], [109, 1.8], [111, 0.8], [150, 0.8], [184, 0.98], [232, 0.9], [256, 0.72], [372, 1.34], [415, 0.77], [497, 0.96], [526, 0.83], [571, 0.6], [607, 0.54]]}, {"at": "q = (1/2, 1/4, 1/4)", "percent_of_zone": 25.0, "modes_as_cm-1_and_gruneisen_parameter": [[79, 1.5], [89, 2.7], [96, 1.4], [128, 0.9], [131, 1.1], [176, 0.98], [177, 0.98], [232, 0.72], [233, 0.73], [377, 0.85], [384, 1.12], [514, 0.85], [515, 0.86], [612, 0.49], [614, 0.49]]}, {"at": "q = (1/2, 1/2, 1/2)", "percent_of_zone": 6.2, "modes_as_cm-1_and_gruneisen_parameter": [[88, 3.7], [96, 1.0], [96, 1.0], [153, 0.6], [153, 0.6], [154, 1.0], [154, 1.0], [223, 0.73], [228, 0.57], [379, 0.85], [385, 1.17], [518, 0.79], [518, 0.79], [639, 0.42], [639, 0.42]]}]}, "measured": ["Measured: volume 17.24 Å³/atom (diffraction)."], "structure": {"cell": {"a": 3.909, "c": 11.441}, "sites": [["Ba", "2a", 0, 0, 0], ["Rh", "4d", 0, 0.5, 0.25], ["B", "4e", 0, 0, 0.3172]], "relaxed_in": "r²SCAN", "starting_structure": "a measured one from the Crystallography Open Database"}, "ground_state": {"method": "r²SCAN", "program": "dft", "energy_above_hull_meV_per_atom": 0, "magnetic_order": "none"}, "notes_on_the_results": {"notes": ["The wavevectors were chosen by the learned potentials PET-OMAD and PET-MAD, which give −1.1 and 6.7 × 10⁻⁶/K for the mean coefficient at 300 K, on structures that the potentials relaxed and DFT didn't. In our tests such a set typically missed a denser one's mean coefficient by 1%, and one time in ten by 4%, and an axis by three times as much.", "By 1300 K its length along an axis has changed by over 1.7%, beyond which this first-order theory isn't trusted. At face value, and if the crystal stays solid, its mean coefficient is 10.0 × 10⁻⁶/K at 1300 K, which isn't counted as a result.", "Modes with a negative Grüneisen parameter cancel under 1% of what the rest adds to the mean coefficient.", "In DFT the crystal has no imaginary mode at the wavevectors that were calculated for these numbers, near the volume that zero-point motion gives it. The electrons are smeared by 0.25 eV, which can hide an instability that comes from states near the Fermi level. The crystal is stable throughout the zone in the learned potentials PET-OMAD, PET-MAD and PET-OMat, on structures that the potentials relaxed and DFT didn't.", "A separate calculation of its harmonic spectrum, by frozen waves, found no imaginary mode at its own wavevectors.", "The remaining notes are on the crystal's structure and ground state.", "Learned potentials relaxed some other structures of this formula and put them higher, and DFT didn't calculate them, so one may still be lower."]}, "run_times": {"this_property": ["The learned potential PET-OMAD, relaxation, and quasi-harmonic phonons in supercells (5-atom unit cell): 41 s on 4 vCPUs (AMD EPYC).", "The learned potential PET-MAD, relaxation, and quasi-harmonic phonons in supercells (5-atom unit cell): 52 s on 4 vCPUs (AMD EPYC).", "The learned potential PET-OMat, relaxation, and quasi-harmonic phonons in supercells (5-atom unit cell): 44 s on 4 vCPUs (AMD EPYC).", "r²SCAN single point, 12 runs (5 atoms, 972 k-points): 8 to 14 s each on 4 vCPUs (Intel Xeon), summing to 1.8 min.", "r²SCAN single point, 144 runs (20 atoms): from 10 s (72 k-points) to 52 s (108 k-points) on 16 vCPUs, summing to 55 min.", "Together these used 15 vCPU-hours."]}}